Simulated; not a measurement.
{"formula": "KTaO3", "space_group": "Pm-3m", "property": "sound speeds, the Debye temperature, and rough estimates of the thermal conductivity", "method": {"name": "Christoffel's equation for sound, starting from the crystal as relaxed in r²SCAN", "program": "dft", "run_in": "r²SCAN", "by_quantity": ["Debye temperature, longitudinal speed of sound, transverse speed of sound: r²SCAN, from the elastic constants"], "in_general": "The elastic constants, from strained cells in the ground state's own method, give the speeds and the Debye temperature. Cahill's model gives the conductivity of a glass, and Slack's formula a rough one for the crystal, with no scattering calculated and the anharmonicity guessed from Poisson's ratio. In our test on 51 measured crystals, with r²SCAN's elastic constants, Slack's was typically off by a factor of 2.6, either way. The ground state's own program gives the stresses. Our own scripts fit the elastic constants to them, and apply the published formulas."}, "structure": {"cell": {"a": 3.99}, "sites": [["K", "1a", 0, 0, 0], ["Ta", "1b", 0.5, 0.5, 0.5], ["O", "3c", 0, 0.5, 0.5]], "relaxed_in": "r²SCAN", "starting_structure": "a measured one from the Crystallography Open Database"}, "values": {"longitudinal_sound_speed_of_a_polycrystal_in_km/s": 7.46, "shear_sound_speed_of_a_polycrystal_in_km/s": 4.4, "Debye_mean_of_the_sound_speeds_in_km/s": 4.83, "highest_sound_speed_in_any_direction_in_km/s": 8.12, "lowest_sound_speed_in_any_direction_in_km/s": 3.92, "acoustic_impedance_of_a_polycrystal_in_MRayl": 52.3, "Debye_temperature_from_the_elastic_constants_in_K": 617, "least_lattice_thermal_conductivity_at_300_K_by_Cahill's_model_in_W/(m_K)": 1.31, "lattice_thermal_conductivity_at_300_K_by_Slack's_formula_in_W/(m_K)": 53.2}, "notes_on_the_results": {"notes": ["Sound, from the elastic constants by the DFT code's r²SCAN: in a polycrystal 7.46 km/s lengthwise and 4.40 in shear, from a bulk modulus of 209 GPa, a shear modulus of 135 GPa and a density of 7.01 g/cm³. Its acoustic impedance is 52.3 MRayl.", "The three waves' speeds in km/s are 8.12, 3.92 and 3.92 along a. Over all directions they range from 3.92 to 8.12.", "Debye temperature: 617 K, from a mean speed of 4.83 km/s, which is over the single crystal's directions and weights the slowest waves most.", "Cahill's model gives 1.31 W/(m K) at 300 K for the conductivity that its lattice would have as a glass, which is roughly the least that it could have.", "Slack's formula gives 53 W/(m K) at 300 K, for 5 atoms in the primitive cell and a Grüneisen parameter of 1.43, which is only guessed from Poisson's ratio, 0.23. No scattering of phonons was calculated."]}, "run_times": {"this_calculation": ["r²SCAN relaxation in a fixed cell for the elastic constants, 2 runs (5 atoms, 250 k-points, 1 step): 4 s each on 4 vCPUs (AMD EPYC)."]}}